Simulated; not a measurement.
{"formula": "Rh2FeGa", "space_group": "P4/mmm", "property": "magnetic ground state among collinear orders", "method": {"name": "r²SCAN", "program": "dft", "known_error": "On metals of V to Ni other than oxides and halides in our tests, it told rightly whether a magnet has a net moment or is an antiferromagnet in 82 of 96, made strong magnets' net moments 14% too large on average, and gave moments to 13 of 22 that have no magnetic order. Its competing phases and elements may have used any of our builds. Put on one zero, their energies agreed within 0.13 meV per atom in nine of ten, but about one magnetic run in fifty ended in another state."}, "notes": ["The moments are spins alone, and a site's is that within a sphere whose radius is about 0.4 of its atom's shortest bond.", "r²SCAN puts the magnetic metals Cr, Fe and Co too low in energy beside many of their compounds, so one that has been made can seem unstable, most of all where that element is among its competing phases.", "Plain r²SCAN's moments in the antiferromagnetic metals that we tested were about right where the measured ones are large, but 1 to 2 μB too high where those are about 2 μB or less. Plain r²SCAN also gives moments, small or large, to many metals that have no magnetic order."], "caution": "Some of these results are doubtful; see the notes after them.", "structure": {"cell": {"a": 4.228, "c": 2.988}, "sites": [["Rh", "2e", 0, 0.5, 0.5], ["Fe", "1a", 0, 0, 0], ["Ga", "1c", 0.5, 0.5, 0]], "relaxed_in": "r²SCAN", "starting_structure": "a calculated one from the Open Quantum Materials Database"}, "values": {"magnetic_order": "antiferromagnetic", "kind_of_order_is_decided_in_this_method": true, "net_moment_μB_per_formula_unit": 0.0, "site_moments_μB": {"Fe": [3.4, -3.4]}, "list_of_orders": [{"order": "the ground state's order (spins opposed in all of the Fe–Fe pairs at 2.99 Å and none at 4.23 Å)", "energy_meV_per_magnetic_atom": -46}, {"order": "spins opposed in none of the Fe–Fe pairs at 2.99 Å and all at 4.23 Å", "energy_meV_per_magnetic_atom": -4.8}, {"order": "parallel spins", "energy_meV_per_magnetic_atom": 0}, {"order": "spins opposed in half of the Fe–Fe pairs at 2.99 Å and none at 4.23 Å", "energy_meV_per_magnetic_atom": 14.3}]}, "ground_state": {"method": "r²SCAN", "program": "dft", "energy_above_hull_meV_per_atom": 21}, "notes_on_the_results": {"notes": ["By their coarse meshes of k-points, the list's energies can be several meV off.", "The crystal lies 21 meV per atom above another structure of this formula, one from the Materials Project in space group Fm-3m.", "Spins are opposed in all of the Fe–Fe pairs at 2.99 Å and in none at 4.23 Å. The spins form alternating (001) layers, 3.0 Å apart.", "This is the lowest state found from 11 collinear starts. The list's distances and energies, per Fe, are from rougher runs with fewer k-points, on the structure relaxed from parallel spins. With the two compared states relaxed and with the full k-points, this state lies 42 meV per Fe below parallel spins. The list leaves out further states, from +62 up."]}}